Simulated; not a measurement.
{"formula": "YMgTe2", "space_group": "Amm2", "property": "orbital make-up of the electronic states", "method": {"name": "r²SCAN+rVV10, with Löwdin's projections of the states", "program": "our DFT code", "known_error": "In our tests on 61 crystals, our DFT code and VASP agreed within 0.05 eV on a centre and 1 point on a share nine times in ten, but another choice of orbitals often changes a share by 10 to 60% of itself, and typically moves a centre by 0.1 eV, or by 0.3 for an early metal's d and 0.7 for a metal's p."}, "notes": ["Our DFT code projects the states on free atoms' orbitals, made orthogonal by Löwdin's method, and our own script averages over energy, so counts and shares are approximate.", "The values leave out spin–orbit coupling."], "caution": "The crystal's structure or ground state is in some doubt; see the notes after the results.", "structure": {"cell": {"a": 4.199, "b": 4.085, "c": 13.325}, "sites": [["Y", "2a", 0, 0, 0], ["Mg", "2b", 0.5, 0, 0.2087], ["Te", "2a", 0, 0, 0.6789], ["Te", "2b", 0.5, 0, 0.4191]], "relaxed_in": "r²SCAN+rVV10", "starting_structure": "a calculated one from the Alexandria database"}, "values": {"filled_shells": null, "shares_at_the_fermi_level_percent": null}, "ground_state": {"method": "r²SCAN+rVV10", "program": "our DFT code", "energy_above_hull_meV_per_atom": 66, "magnetic_order": "antiferromagnetic"}, "notes_on_the_results": {"notes": ["A run for this analysis departs from the ground state's: a moment differs by 0.17 μB. So one of the two isn't converged, or they are in different states. For that reason its figures, which follow, don't count as the crystal's values. Filled states per atom, of the shells that this analysis covers, with their centre, and in brackets their mean energies around the 10% and the 90% mark: Y 4d, 2.1 electrons at −3.19 eV (−9.05 to −0.37); Te 5s, 1.8 electrons at −12.14 eV (−12.64 to −10.96); Te 5p, 4.9 electrons at −3.73 eV (−5.41 to −2.39). Energies are from the Fermi level, and states are counted down to −17 eV. A shell may have gaps between its marks, and a little weight in a distant band can pull either one far out. The d shell of Y is wide enough to take in part of its neighbours' states, so its count can be too high.", "A run for this analysis departs from the ground state's: a moment differs by 0.17 μB. So one of the two isn't converged, or they are in different states. For that reason its figures, which follow, don't count as the crystal's values. States at the Fermi level, per eV and per atom of each element: Y 4d 0.360, Te 5s 0.002 and Te 5p 0.043. So the states there are 62% Y 4d, 1% Te 5s, 15% Te 5p and 23% in other orbitals. The d shell of Y is wide enough to take in part of its neighbours' states, so its share can be too high. All the states, of both spins, per eV and atom: 0.146 at the Fermi level. Below it they average 0.265 over 0.3 eV and 0.167 over 1.5 eV, and above it 0.504 and 0.447. Averaged over about 0.1 eV, the curve that gives those means has 0.333 at its own Fermi level, so the figures at the Fermi level depend much on how the states are smeared and sampled. Within 1.5 eV of the Fermi level, and averaged over about 0.1 eV, that density is highest (1.12) at +1.40 eV. It is lowest (0.033) at the lower end of that range.", "The remaining notes are on the crystal's structure and ground state.", "Only some starts reach its moments, and DFT often gives such a metal moments that the real one lacks, so this one's may not be real.", "The ground state's bands, in r²SCAN+rVV10, touch or overlap only slightly, and that functional can close a real gap."]}, "run_times": {"this_property": ["Our DFT code, r²SCAN+rVV10 single point with density of states, 4 runs (8 atoms, 1,440-point k-mesh for the density of states, spin-polarised): from 98 s (270 k-points) to 3.5 min (728 k-points) on 16 vCPUs (AMD EPYC), summing to 9.2 min."]}}